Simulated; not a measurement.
{"formula": "Rb3Mg2H7", "space_group": "I4/mmm", "property": "effective masses", "method": {"name": "r²SCAN without spin–orbit coupling or phonons, as the bare bands' conductivity masses, averaged over each edge's carriers at 300 K", "program": "The DFT code and BoltzTraP2 26.3.1", "known_error": "In our tests against HSE06 with spin–orbit coupling, r²SCAN's mean masses were 8% off for the electrons of 12 semiconductors and 13% off for the holes of nine, which were mostly too light."}, "notes": ["A carrier's mass is the harmonic mean over directions.", "The distance to the next band is the least at one k-point, among the states within 0.1 eV of the edge.", "Values are capped at 50 mₑ. A heavier mass is only rough, and the interpolation's noise can make it far too light.", "Coordinates of k are in the reciprocal axes of the conventional cell.", "The remaining notes are on the crystal's structure and ground state.", "The gap in r²SCAN is typically 20 to 30% too narrow, by our tests."], "structure": {"cell": {"a": 4.126, "c": 22.327}, "sites": [["Rb", "2a", 0, 0, 0], ["Rb", "4e", 0, 0, 0.183], ["Mg", "4e", 0, 0, 0.4082], ["H", "2b", 0, 0, 0.5], ["H", "4e", 0, 0, 0.3195], ["H", "8g", 0, 0.5, 0.0917]], "relaxed_in": "r²SCAN", "starting_structure": "a calculated one, made by putting other elements into a structure from the Materials Project or the Crystallography Open Database and relaxing it with the learned potential PET-OMat"}, "values": {"electron_mass_mₑ": 0.94, "electron_masses_by_direction_mₑ": {"in the ab plane": 0.65, "along c": 9.8}, "electron_density_of_states_mass_mₑ": 1.6, "effective_density_of_conduction_states_at_300_K_per_cm3": 5.2e+19, "conduction_bottom_at": "zone-boundary point k = (0.5, 0.5, 0.5)", "distance_to_the_next_conduction_band_eV": 0.81, "hole_mass_mₑ": 1.4, "hole_masses_by_direction_mₑ": {"in the ab plane": 0.96, "along c": "over 50"}, "hole_density_of_states_mass_mₑ": 4.5, "effective_density_of_valence_states_at_300_K_per_cm3": 2.4e+20, "valence_top_at": "zone-boundary point k = (0, 0, 1)", "distance_to_the_next_valence_band_eV": 0.16}, "ground_state": {"method": "r²SCAN", "program": "dft", "energy_above_hull_meV_per_atom": 4, "magnetic_order": "none"}, "notes_on_the_results": {"notes": ["Holes, whose edge lies at the zone-boundary point k = (0, 0, 1): 0.96 mₑ in the ab plane and 430 along c, with a harmonic mean of 1.44. Their density-of-states mass, with all bands and valleys, is 4.48 mₑ. At the edge's own wavevector, the next band lies 0.22 eV lower. Among the states within 0.1 eV of the edge, that vertical distance falls to about 0.16 eV."]}, "run_times": {"this_property": ["r²SCAN single point with band energies (12 atoms, 49 k-points, bands at 40 k-points): 9 s on 4 vCPUs (Intel Xeon).", "r²SCAN single point with band energies, 4 runs (12 atoms, 49 k-points): from 7 s (bands at 216 k-points) to 18 s (bands at 320 k-points) on 16 vCPUs, summing to 40 s.", "BoltzTraP2, band interpolation and Boltzmann transport (12 atoms, 4 bands, 470 irreducible k-points): 6 s on 4 vCPUs (AMD EPYC).", "Together these used 12 vCPU-minutes."]}}